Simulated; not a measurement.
{"formula": "Nb12PtGa3", "space_group": "Pmmm", "property": "electric field gradients and quadrupole couplings", "method": {"name": "r²SCAN", "program": "dft", "known_error": "These runs use's own PAW data, which differ from the ground state's."}, "notes": ["The gradients are for atoms at rest. Vzz is the tensor's principal value of largest size. A coupling is the size of eQVzz/h, for the isotope's tabulated quadrupole moment Q (Stone, IAEA, INDC(NDS)-0833, 2021). A site's number counts its element's sites in the structure's order.", "Spin–orbit coupling is left out, which can move the gradients at and beside Pt. In our tests it moved some heavy elements' by next to nothing, and Bi's in Bi₂Se₃ by over half.", "We haven't compared a gradient at Pt with measurement, so the known error doesn't cover it."], "caution": "Some of these results are doubtful; see the notes after them.", "values": {"sites": {"Nb1": {"Vzz_1e21_V_per_m2": -6.49, "asymmetry": 0.64, "isotope": "93Nb", "quadrupole_coupling_size_MHz": 50.2, "highest_NQR_line_MHz": 8.08}, "Nb2": {"Vzz_1e21_V_per_m2": 14.1, "asymmetry": 0.16, "isotope": "93Nb", "quadrupole_coupling_size_MHz": 109, "highest_NQR_line_MHz": 18.1}, "Nb3": {"Vzz_1e21_V_per_m2": 11.5, "asymmetry": 0.37, "isotope": "93Nb", "quadrupole_coupling_size_MHz": 89.1, "highest_NQR_line_MHz": 14.7}, "Nb4": {"Vzz_1e21_V_per_m2": 6.48, "asymmetry": 0.31, "isotope": "93Nb", "quadrupole_coupling_size_MHz": 50.2, "highest_NQR_line_MHz": 8.29}, "Nb5": {"Vzz_1e21_V_per_m2": 10.9, "asymmetry": 0.18, "isotope": "93Nb", "quadrupole_coupling_size_MHz": 84.7, "highest_NQR_line_MHz": 14.1}, "Pt": {"Vzz_1e21_V_per_m2": -2.23, "asymmetry": 0.83, "Vzz_axis": "along b"}, "Ga1": {"Vzz_1e21_V_per_m2": -0.44, "asymmetry": 0.2, "isotope": "69Ga", "quadrupole_coupling_size_MHz": 1.8, "highest_NQR_line_MHz": 0.907}, "Ga2": {"Vzz_1e21_V_per_m2": 0.26, "asymmetry": 0.59, "isotope": "69Ga", "quadrupole_coupling_size_MHz": 1.06, "highest_NQR_line_MHz": 0.559}}}, "structure": {"cell": {"a": 5.151, "b": 5.157, "c": 10.37}, "sites": [["Nb", "2m", 0, 0.2527, 0], ["Nb", "2n", 0, 0.2468, 0.5], ["Nb", "2s", 0.5, 0, 0.1195], ["Nb", "2s", 0.5, 0, 0.3709], ["Nb", "4x", 0.252, 0.5, 0.25], ["Pt", "1f", 0.5, 0.5, 0], ["Ga", "1h", 0.5, 0.5, 0.5], ["Ga", "2q", 0, 0, 0.252]], "relaxed_in": "r²SCAN", "starting_structure": "a calculated one from the Alexandria database"}, "ground_state": {"method": "r²SCAN", "program": "dft", "energy_above_hull_meV_per_atom": 29, "magnetic_order": "none"}, "notes_on_the_results": {"notes": ["At Pt, a coarser mesh of k-points changes the gradient by 6%.", "By Löwdin's projections in the DFT code, Pt's d orbitals hold 8.70 electrons, and dxy + dx²−y² − (dxz + dyz)/2 − dz² is 0.00, with z along the axis of Vzz. These counts move charge from anions to cations, so they compare only between sites with like neighbours, and to about 0.03 electron. A positive imbalance makes Vzz more positive, but uneven p orbitals, which aren't counted, often outweigh it.", "The gradient at Pt is what is left of large parts that cancel.", "At Nb1, Nb2, Nb3, Nb4, Nb5, Ga1 and Ga2, a coarser mesh of k-points may change the gradient by up to a quarter, or by 0.04 × 10²¹ V/m² where it is small.", "Where the asymmetry is near 1, Vzz's sign and axis say little."]}, "run_times": {"this_property": ["r²SCAN single point with electric field gradients (16 atoms, 648 k-points): 5.3 min on 4 vCPUs (Intel Xeon).", "r²SCAN single point with electric field gradients on a coarser k-mesh as a check (16 atoms, 320 k-points): 1.9 min on 4 vCPUs (Intel Xeon).", "r²SCAN single point (16 atoms, 320 k-points): 18 s on 16 vCPUs (AMD EPYC).", "Together these used 34 vCPU-minutes."]}}